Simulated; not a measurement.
{"formula": "RbLaW2O8", "space_group": "C2/m", "property": "point defect", "of": {"defect": "Nb on W's site", "site": ["W", "4h", 0, 0.3369, 0.5]}, "method": {"name": "HSE06 supercell at one k-point, with the atoms held where r²SCAN left them after a search in PBEsol, and corrected for its size", "program": "VASP 6.6.1, with our DFT code for the band gap and the permittivities, and pydefect 0.10.1 for the correction", "known_error": "Only two deep acceptors' levels were checked, which were 0.06 and 0.13 eV deeper than measured; it binds localised holes less deeply than our study in r²SCAN, by up to 2 eV in the widest gaps."}, "notes": ["Where Nb has a partly filled d or f shell, its levels are less sure, since its structures and spins come from semilocal functionals, and a hybrid too can misplace such a shell.", "This Nb has no valence electron left to give once the defect's charge is −1, so at +1 the further holes are on the host's atoms. Only the nearest neighbours are listed, so longer bonds may be left out.", "In such a compound of W, HSE06's gap may be too wide as well as too narrow, and the levels' depths err with it.", "The remaining notes are on the crystal's structure and ground state.", "In a wide-gap oxide of Ti, V, Nb, Ta, Mo or W, the gap in r²SCAN is typically 0 to 15% below the measured edge of absorption, by our tests."], "caution": "Some of these results are doubtful; see the notes after them.", "values": {"host_band_gap_eV": 5.2, "stable_charges": null, "transition_levels": [{"charges": "+2/+1", "above_valence_band_eV": null, "below_conduction_band_eV": null}, {"charges": "+1/-1", "above_valence_band_eV": null, "below_conduction_band_eV": null}]}, "structure": {"cell": {"a": 10.39, "b": 10.941, "c": 7.682, "beta": 126.03}, "sites": [["Rb", "4i", 0.1853, 0, 0.5322], ["La", "4g", 0, 0.1973, 0], ["W", "4h", 0, 0.3369, 0.5], ["W", "4i", 0.3024, 0, 0.0672], ["O", "4i", 0.0836, 0, 0.9084], ["O", "4i", 0.4859, 0, 0.6547], ["O", "8j", 0.0438, 0.2389, 0.3571], ["O", "8j", 0.1667, 0.3745, 0.0519], ["O", "8j", 0.2154, 0.3743, 0.7307]], "relaxed_in": "r²SCAN", "starting_structure": "a measured one from the Crystallography Open Database"}, "ground_state": {"method": "r²SCAN", "program": "our DFT code", "energy_above_hull_meV_per_atom": 0, "magnetic_order": "none"}, "notes_on_the_results": {"notes": ["Charges from +3 to −1 were calculated, in a supercell of 96 atoms whose images lie 10.9 Å apart. There, at one mean-value k-point, away from Γ, VASP relaxed 18 defect structures with PBEsol, and then, with r²SCAN, the best at each charge that the defect held. A relaxation stops, often at its first step in the second functional, once it is predicted to gain under 4 meV more in the first or 8 meV in the second, and that gain is counted. One that runs out of steps may have up to 50 meV left. The size correction (after Kumagai and Oba) uses a static permittivity of 12.3 to 14.2 by axis. Of two sites it is on the one that is lowest at a charge of −1, by 0.16 eV in PBEsol. Its other charges were started only there, and on another site its levels may differ.", "VASP then ran HSE06 on six of the defect's structures and on the perfect cell, with the atoms held. Those are the states that were stable in r²SCAN or might become so, with any other spin that lay lowest in PBEsol but that neither of the two could hold, and the hybrid hasn't tested any other charge. The valence-band top is the perfect cell's highest level, moved by r²SCAN's step from its k-point to the true top, and the gap of 5.2 eV is HSE06's by our DFT code. These values leave out spin–orbit coupling, which narrows the ground state's gap by 0.08 eV.", "The study in r²SCAN has these doubts. The closed shell at a charge of +1 came out unstable beside a stable open one, from whose structure it wasn't started. So a lower form or spin of it may have been missed, and its energy and levels aren't settled. By this method a hole also traps itself in the perfect crystal, by 0.74 eV, so no more than the rest of its depth binds it to the defect. The hybrid ran only on its structures, so a level beside a charge of +1 isn't settled here either.", "As the Fermi level rises through the gap, the defect's charge seems to go from +2 to +1, then −1. (+2/+1) isn't settled, and came out 0.92 eV above the valence-band top and 4.28 eV below the conduction-band bottom. (+1/−1) isn't settled, and came out 1.01 eV above the valence-band top and 4.19 eV below the conduction-band bottom. It takes more than one electron at once, but there the charge 0 lies 0.01 eV higher, so near that a negative U isn't shown.", "Counting from the valence-band top, the study from r²SCAN's energies, in the same gap, has (+2/0) unsettled at 0.72 eV; (0/−1) at 1.23 eV. That study's energy at a charge of 0 isn't plain r²SCAN's, whose self-interaction tends to spread a carrier. The trapped hole's energy is taken from its orbital, as calculated in the same structure without that carrier. Not all of that study's levels are settled.", "At a charge of −1, it has 4 O at 1.85 to 2.02 Å, where W had 4 O at 1.77 to 1.91 Å. At a charge of +1, it has 6 O at 1.95 to 2.06 Å, where W had 5 O at 1.77 to 2.20 Å, and lies 0.3 Å off the site, and one O atom has moved 1.8 Å off its site, and two O have formed a bond of 1.47 Å. At a charge of +2, with one unpaired electron and 92% of the atoms' spin on two O, it has 6 O at 1.90 to 2.19 Å, where W had 4 O at 1.77 to 1.91 Å, and lies 0.4 Å off the site, and one O atom has moved 1.9 Å off its site, and two O have formed a bond of 1.35 Å.", "In HSE06 some of the charge is in a band at a charge of +3, so that state is left out.", "At a charge of +2, HSE06 leaves a force of 1.7 eV/Å, net of any in the perfect cell, on an atom, so that state might gain up to some tenths of an eV by relaxing. With self-interaction taken out, the study in r²SCAN traps a hole 1.23 eV from the valence-band top, at a charge of 0. Methods can differ by half an eV or more on such a carrier, even on one structure.", "Another form of this crystal is 2 meV per atom lower, so this one may be unstable to a distortion that this supercell can't hold."]}, "run_times": {"this_property": ["Our DFT code, r²SCAN single point (24 atoms, 3×3×3 k-mesh): 12 s on 4 vCPUs (Intel Xeon 6975P-C).", "Our DFT code, HSE06 single point with band energies (24 atoms, 16 k-points, bands at 4 k-points): 57 s on 16 vCPUs (AMD EPYC).", "Our DFT code, r²SCAN single point with band energies (24 atoms, 60 k-points, bands at 4 k-points): 9 s on 16 vCPUs (Intel Xeon).", "Our DFT code, r²SCAN DFPT Γ-point phonons, permittivity and Born charges with their ground state (24 atoms, 3×3×3 k-mesh, further k-points of its own for the field's response): 6 s on one H100 GPU.", "pydefect, finite-size charge corrections, 33 runs: 2 to 5 s each on 4 vCPUs, summing to 95 s.", "Its runs, timed or not, include those on the perfect crystal, and the semilocal search for the defect's structures."]}}